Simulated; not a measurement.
{"formula": "Sb2Te2S", "space_group": "R-3m", "property": "point defect", "of": {"defect": "Te vacancy"}, "method": {"name": "HSE06 supercell at one k-point, with the atoms held where r²SCAN+rVV10 left them after a search in PBEsol, and corrected for its size", "program": "VASP 6.6.1, with our DFT code for the band gap and the permittivities, and pydefect 0.10.1 for the correction", "known_error": "Seven anion vacancies' levels were 0.5 eV from measured ones on average."}, "notes": ["Charges from +2 to 0 were calculated, in a supercell of 50 atoms whose images lie 11.0 Å apart. There, at one mean-value k-point, away from Γ, VASP relaxed seven defect structures with PBEsol, and then, with r²SCAN+rVV10, the best at each charge that the defect held. A relaxation stops, often at its first step in the second functional, once it is predicted to gain under 4 meV more in the first or 8 meV in the second, and that gain is counted. One that runs out of steps may have up to 50 meV left. The size correction (after Kumagai and Oba) uses a static permittivity of 17 to 156 by axis, from our DFT code's perturbation theory with r²SCAN. That functional gives this crystal a direct gap of only 0.30 eV, so the permittivity is a rough one, from a coarse k-mesh that avoids the points of high symmetry.", "The remaining notes are on the crystal's structure and ground state.", "Without spin–orbit coupling, a narrow gap in r²SCAN+rVV10 of a compound of Sb, Te, Hg or Tl can be too wide as well as too narrow.", "With spin–orbit coupling a gap in r²SCAN+rVV10 is usually too narrow, so it needn't be nearer the real one than the gap without."], "caution": "Some of these results are doubtful; see the notes after them.", "values": {"host_band_gap_eV": 0.46, "stable_charges": null, "transition_levels": [{"charges": "+2/+1", "above_valence_band_eV": null, "below_conduction_band_eV": null}, {"charges": "+1/0", "above_valence_band_eV": null, "below_conduction_band_eV": null}]}, "structure": {"cell": {"a": 4.156, "c": 30.055}, "sites": [["Sb", "6c", 0, 0, 0.3887], ["Te", "6c", 0, 0, 0.2199], ["S", "3a", 0, 0, 0]], "relaxed_in": "r²SCAN+rVV10", "starting_structure": "a calculated one from the Alexandria database"}, "ground_state": {"method": "r²SCAN+rVV10", "program": "our DFT code", "energy_above_hull_meV_per_atom": 2, "magnetic_order": "none"}, "notes_on_the_results": {"notes": ["VASP then ran HSE06 on two of the defect's structures and on the perfect cell, with the atoms held. Those are the states that were stable in r²SCAN or might become so, and the hybrid hasn't tested any other charge. The valence-band top is the perfect cell's highest level, moved by r²SCAN's step from its k-point to the true top, and the gap of 0.5 eV is HSE06's by our DFT code. Spin–orbit coupling is left out, and may narrow that gap by up to a few tenths of an eV.", "As the Fermi level rises through the gap, the defect's charge seems to go from +2 to +1, then 0. (+2/+1) isn't settled: at a charge of +1, not every starting structure settled in the search for a distortion that traps its electron. (+1/0) isn't settled: at a charge of +1, not every starting structure settled in the search for a distortion that traps its electron. It isn't known whether the defect can turn negative.", "Counting from the valence-band top, the study from r²SCAN+rVV10's energies, in the same gap, has (+2/0) unsettled at 0.29 eV.", "At a charge of +2, its 3 nearest Sb (at first 2.97 Å away) move about 0.05 Å outwards."]}, "run_times": {"this_property": ["Our DFT code, r²SCAN single point, 2 runs (5 atoms): 6 s (100 k-points) and 8 s (338 k-points) on 4 vCPUs (AMD EPYC).", "Our DFT code, r²SCAN single point with band energies, 4 runs (5 atoms): from 4 s (121 k-points, bands at 4 k-points) to 7 s (169 k-points, bands at 88 k-points) on 4 vCPUs (AMD EPYC), summing to 23 s.", "Our DFT code, HSE06 single point with band energies (5 atoms, 100 k-points, bands at 4 k-points): 38 s on 16 vCPUs (AMD EPYC).", "Our DFT code, r²SCAN DFPT permittivity and Born charges with their ground state (5 atoms, 64 k-points): 3.6 min on 4 vCPUs (AMD EPYC).", "Our DFT code, r²SCAN DFPT Γ-point phonons with their ground state (5 atoms, 64 k-points): 7.0 min on 4 vCPUs (AMD EPYC).", "pydefect, finite-size charge corrections, 6 runs: 2 to 4 s each on 4 vCPUs (AMD EPYC), summing to 20 s.", "Its runs, timed or not, include those on the perfect crystal, and the semilocal search for the defect's structures."]}}